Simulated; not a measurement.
{"title": "ClF₃ breaking the last Si–N back bond of (*N)SiF₃, on amorphous Si₃N₄ with 4.3 F and 4.3 NH per nm² (after 2 HF), at site 1", "sort": "cleavage of the last back bond", "process": "chemical etching, by neutral molecules or atoms in a vacuum, with no ions, light or solvent", "equation": "(*N)SiF₃ + ClF₃(g) → *N(ClF₂) + SiF₄(g)", "notation": "A star marks an atom that is bound to the rest of the solid, a dot a dangling bond, and (g) one molecule or atom in the gas.", "surface": "amorphous Si₃N₄ with 4.3 F and 4.3 NH per nm². The surface had already been through (*N)₃SiF + HF(g) → (*N)₂SiF₂ + *NH. Then came (*N)₂SiF₂ + HF(g) → (*N)SiF₃ + *NH. Each earlier step gave the lowest such product that a search found, whatever its barrier. The values are those of this slab's site 1 alone, and a glass's other sites can differ widely, even with the same formula.", "molecules": ["ClF₃, chlorine trifluoride"], "series": [{"series": "A molecule breaks one of a surface atom's bonds (the proton's relay: none; the surface: amorphous Si₃N₄ with 4.3 F and 4.3 NH per nm²; the site: 1; the bond: to *N (a back bond); the atom's end groups: F₃; the atom's bonds to the solid: 1; the earlier steps: 2 × HF)", "what_changes": "the etchant", "here": "ClF₃"}, {"series": "A molecule breaks one of a surface atom's bonds (the etchant: ClF₃; the proton's relay: none; the atom's end groups: F₃; the atom's bonds to the solid: 1; the earlier steps: 2 × HF; the kind of bond: one to the solid)", "what_changes": "the surface and its site", "here": "amorphous Si₃N₄ with 4.3 F and 4.3 NH per nm²; site 1; (*N)SiF₃; bond to *N (a back bond)"}, {"series": "A molecule breaks one of a surface atom's bonds (the etchant: ClF₃; the proton's relay: none; the surface: amorphous Si₃N₄ with 4.3 F and 4.3 NH per nm²; the site: 1; the atom's end groups at first: F; the kind of bond: one to the solid; the earlier steps' gas: HF)", "what_changes": "the number of earlier steps on that atom", "here": "2, (*N)SiF₃, bond to *N (a back bond)"}], "method": {"slab": "The slab was cut from a glass that learned NEP potentials quenched from the melt, and that r²SCAN+rVV10 relaxed to zero stress. Its lower part is held, and the cut bonds there are capped with H. The learned PET-MAD-S 1.6 annealed both the glass and the slab's top, and r²SCAN+rVV10 then chose among several forms. For this record DFT relaxed all but the 39 held atoms of the slab's 99 (Si₃₁N₄₁H₂₀F₇), in a periodic cell of 10.73 by 10.87 Å at 87° (1.16 nm²) that is 27.5 Å high. The cell's sides and the held atoms' places were set beforehand, with our DFT code, another plane-wave PAW code.", "dft": "Plane-wave PAW DFT in VASP 6.6.1, with a cutoff of 500 eV, the Γ point alone, Gaussian smearing of 0.01 eV and a dipole correction. Each gas is one molecule in a box, at the same cutoff. The PAW datasets are VASP's Cl_h, F_GW_new, H_GW, N_GW_new and Si, whose projectors are applied in real space on slabs. Structures were converged on r²SCAN+rVV10's own forces, to 0.03 eV/Å unless a doubt says otherwise, by our optimiser, in which a learned potential only chooses the next point. Each energy is then a single point from a fresh start, with its total moment held at a whole number. Where a closed shell on a slab had orbitals that polarise easily, or a narrow gap, a start with opposed moments was tried too, and a triplet if that won, if the gap was narrow or, in r²SCAN+rVV10, if one atom had filled and empty levels close together. A molecule with a small gap was tried at other total moments. Other methods began from r²SCAN+rVV10's moments, and on a slab kept an open shell's total. The lowest state is given, and that search can miss a lower one. The values in HSE06-D3(BJ), rev-vdW-DF2 and RPBE are such single points on r²SCAN+rVV10's structures, and not those methods' own minima or saddles. RPBE has no dispersion term, so can put a state that dispersion binds, as it does a large adsorbed molecule, far too high. Short launches in RPBE start each run, seed its spins, and print the charges of r²SCAN+rVV10's orbitals, which they then hold still. Their energies and forces, of which VASP can warn, aren't used. HSE06's exact exchange is on VASP's coarser grid (PRECFOCK = Fast), which by an estimate puts about 1% of such cases off by 0.02 to 0.05 eV, or over 10% of a small value.", "search": "Paths were searched with the potential PET-MAD (PET-MAD-S 1.6, learned from r²SCAN without spin), with D3(BJ) added. From 2 choices of reacting atoms it relaxed 125 poses with the bonds half made, tried to climb from 22 of them to saddles, and drove the bonds from 26 other starts, and found 4 paths, repeats included. One of the lowest paths was then tried in DFT. A path, or another reaction altogether, may exist. Beside those counts, a second search from 33 new starts, with another learned potential, offered DFT no further path. Paths that begin after some other reaction were refused. That was so for 2 of the first search's tries, so another reaction may come first. The lowest product was also sought by a second search, from new starts. DFT also relaxed an adsorbed form that an earlier search had met on this surface, for this step or another. That gave the adsorbed complex. A further try sought open lines along which to lead the etchant to the bond, but none looked promising in PET-MAD, so DFT followed none.", "zero_point_terms": "They are harmonic, from the vibrations of 11 atoms at and around the reacting bonds, with all the others held. DFT's are from central differences of 0.03 Å, which soften the turning of an X–H, so that a free H₂'s or HF's reads up to about 200i cm⁻¹. "}, "known_errors": ["Where 17 saddles from the same search were set against experiments, mostly for small molecules on silicon and metals, r²SCAN+rVV10's energy from the gas was off by 0.38 eV on average (70% of their mean size), and too low in 16. Against seven measured activation energies of eliminations from silanes, halodisilanes and germanes in the gas, r²SCAN+rVV10 with zero-point terms was off by 0.18 eV on average (8%), and missed our mark on the changes between like reactions (0.28 eV off, or about 100% of their mean size). On those molecules ωB97M-V (7%) and CCSD(T) (5%) met our marks. The highest step of one atom's removal didn't predict the measured activation energies of eight whole etches of Si and SiO₂, and missed our mark. Three of those, all by halogens or their atoms, had a stage for which no path to a stable product was found, and the other five were off by 0.8 eV on average (about 80%). These checks, and any counts of repeated searches, are from calculations in our DFT code, another code. The quickest 26 of 28 steps that were searched afresh in both codes had the same sort of outcome, though in one a search found only a part of the path. Their r²SCAN+rVV10 barriers and other energies differed by a mean 0.018 eV (under 2%), and by at most 0.05 eV but for two reaction energies (0.13 and 0.28 eV), whose searches probably found different products. The other 2 weren't compared.", "In a random 44 steps with a whole barrier, a harder search from another seed moved that by a mean 0.04 eV (3%), and lowered no highest saddle by over 0.05 eV, but in two it found only a barrier 0.3 or 0.5 eV (5 or 48%) higher. Of eight with a partial or stray path, it lowered one by 1.05 eV (75% of those barriers' mean). Of 11 with no barrier, it gave a saddle in one. ", "Energies are electronic ones, extrapolated to no smearing, with no zero-point, thermal or entropy terms and no spin–orbit coupling. They hold for this slab and coverage, and the slab's size wasn't varied for this case.", "A surface that earlier steps prepared may not be in its lowest form. "], "doubts": ["In this step both of the molecule's halves form new bonds. A step in which one atom is taken and the rest escapes as a radical wasn't searched, and may be easier.", "This is one patch of 1.2 nm² of one glass, whose sites differ from each other and from other patches'. Its top has tetrahedra that share an edge, which may be unusually reactive."], "reacting_bonds": {"mechanism_searched": "The reacting Si atom gains F, and the N atom from which it parts gains ClF₂.", "where_the_product's_search_began": "directly", "bonds_to_form": ["Si71–F102", "N70–Cl100"], "bonds_to_break": ["F102–Cl100", "Si71–N70"]}, "outcome": "No path for this step was found, so the barrier is unknown. The search ended thus: “The search hadn't ended after 520 DFT calculations.” The product is the lowest that a separate search with the potential found, relaxed by DFT.", "values": [{"quantity": "barrier", "definition": "No path was found.", "eV": null}, {"quantity": "adsorption energy", "definition": "The energy of the adsorbed complex less that of the reactants apart. It's negative where the gas binds, before it reacts. Only places near the reacting sites were searched.", "eV": {"r²SCAN+rVV10": -1.21, "HSE06-D3(BJ)": -0.83, "rev-vdW-DF2": -1.26, "RPBE": -0.38}, "agreement": "The slab's 3 methods with dispersion agree on the sign, and span 0.43 eV, or 36% of r²SCAN+rVV10's value. RPBE, without dispersion, has the same sign as r²SCAN+rVV10.", "zero_point_term_to_add_eV": {"r²SCAN+rVV10": 0.01}}, {"quantity": "reaction energy", "definition": "The energy of the products apart less that of the reactants apart. It's negative where the step releases energy.", "eV": {"r²SCAN+rVV10": -2.06, "HSE06-D3(BJ)": -1.91, "rev-vdW-DF2": -2.04, "RPBE": -1.97}, "agreement": "The slab's 3 methods with dispersion agree on the sign, and span 0.15 eV, or 7% of r²SCAN+rVV10's value. RPBE, without dispersion, has the same sign as r²SCAN+rVV10.", "zero_point_term_to_add_eV": {"r²SCAN+rVV10": -0.01}}], "states": {"about": "All of these are r²SCAN+rVV10's, unless a key names another method. An atom's number is its place in the cell, and a bonded neighbour is any atom within about 1.3 times the sum of the covalent radii, which at a saddle can be a mere contact. Energies count from the surface before the step, with any arriving gas far away. A slab's gap and edges are those of the whole thin slab at its k-points, surface states and underside included, so they aren't the material's own. Where a molecule has no bound empty level, its LUMO is a state of its box. The dipole is the whole cell's, and is positive where its positive end is on top. Bader's charges are from VASP's smooth valence density, in basins that critic2 found, and in tests lay up to 0.23 e from those of our DFT code (about 6% of Si's, and 10% of H's). ", "in_order": [{"state": "the surface before the step", "is": "a minimum", "lengths_Å": {"Si71–N70": 1.67}, "bonded_neighbours_Å": {"N70": "Si71 1.67, Si69 1.72, Si60 1.77", "Si71": "F95 1.57, F98 1.58, F96 1.58, N70 1.67"}, "bader_charges_e": {"N70": -2.32, "Si71": 3.24}, "gap_eV": {"r²SCAN+rVV10": 4.21, "HSE06-D3(BJ)": 5.07}, "band_edges_from_the_vacuum_eV": {"r²SCAN+rVV10": {"highest_filled": -6.19, "lowest_empty": -1.97}, "HSE06-D3(BJ)": {"highest_filled": -6.88, "lowest_empty": -1.81}}, "dipole_e_Å": -0.58}, {"state": "the arriving gas", "is": "a molecule of ClF₃", "lengths_Å": {"F102–Cl100": 1.61}, "bonded_neighbours_Å": {"Cl100": "F102 1.61, F101 1.72, F103 1.72", "F102": "Cl100 1.61"}, "bader_charges_e": {"Cl100": 1.3, "F102": -0.36}, "homo_lumo_gap_eV": {"r²SCAN+rVV10": 3.45, "HSE06-D3(BJ)": 5.15}}, {"state": "the adsorbed complex", "is": "a minimum off the path, the lowest that was found with the gas whole, which may lie at another site", "energy_eV": -1.21, "lengths_Å": {"F102–Cl100": 1.74, "Cl100–N72": 2.15, "F101–H97": 1.81}, "bonded_neighbours_Å": {"N72": "H90 1.02, Si69 1.80, Si59 1.81, Cl100 2.15", "H97": "N58 1.02", "Cl100": "F102 1.74, F103 1.74, F101 1.88, N72 2.15", "F101": "Cl100 1.88", "F102": "Cl100 1.74"}, "bader_charges_e": {"N72": -1.7, "H97": 0.54, "Cl100": 1.08, "F101": -0.58, "F102": -0.43, "sum over the atoms from the gas": -0.4}, "gap_eV": {"r²SCAN+rVV10": 2.75, "HSE06-D3(BJ)": 3.78}, "dipole_e_Å": -1.03, "other_bonds_since_the_reactants": "N72–Cl100 formed"}, {"state": "the surface after the step", "is": "a minimum", "lengths_Å": {"N70–Cl100": 1.61}, "bonded_neighbours_Å": {"N70": "Cl100 1.61, Si69 1.75, Si60 1.80", "Cl100": "N70 1.61, F103 1.83, F101 1.86"}, "bader_charges_e": {"N70": -1.5, "Cl100": 0.94}, "gap_eV": {"r²SCAN+rVV10": 2.68, "HSE06-D3(BJ)": 3.78}, "band_edges_from_the_vacuum_eV": {"r²SCAN+rVV10": {"highest_filled": -6.42, "lowest_empty": -3.73}, "HSE06-D3(BJ)": {"highest_filled": -7.09, "lowest_empty": -3.3}}, "dipole_e_Å": -0.71}, {"state": "the leaving gas", "is": "a molecule of SiF₄", "lengths_Å": {"Si71–F102": 1.56}, "bonded_neighbours_Å": {"Si71": "F98 1.56, F96 1.56, F95 1.56, F102 1.56", "F102": "Si71 1.56"}, "bader_charges_e": {"Si71": 3.3, "F102": -0.82}, "homo_lumo_gap_eV": {"r²SCAN+rVV10": 10.5, "HSE06-D3(BJ)": 11.51}}]}, "structures": {"about": "Positions in Å of the reacting groups and the atoms that hold them, with the vacuum along +z. The minima and saddles are r²SCAN+rVV10's. The slab is periodic in its plane, so two bonded atoms may be printed a cell apart.", "the surface before the step": "Si60 4.49 10.63 12.25; Si69 2.21 9.28 12.90; N70 3.29 10.46 13.54; Si71 2.97 11.23 14.99; F95 3.04 10.28 16.24; F96 1.55 11.91 15.01; F98 4.02 12.39 15.22", "the surface after the step": "Si60 4.56 10.64 12.18; Si69 2.18 9.27 12.88; N70 3.27 10.53 13.43; Cl100 3.40 10.91 14.99; F101 2.07 12.20 14.88; F103 4.73 9.70 15.35"}, "run_times": ["search for the lowest product with the learned potential PET-MAD and D3(BJ), 3 runs (97 to 103 atoms): 363 to 396 s each on 16 vCPUs (AMD EPYC, Intel Xeon).", "r²SCAN+rVV10 relaxation in VASP, with the learned potential PET-MAD choosing the steps, 2 runs (95 to 97 atoms): 328 to 342 s each on 16 vCPUs (AMD EPYC).", "r²SCAN+rVV10 single point in VASP, after a rough start in RPBE, 20 runs (95 to 103 atoms): 145 to 611 s each on 32 vCPUs (AMD EPYC, Intel Xeon).", "r²SCAN+rVV10 relaxation of a molecule in VASP, with the learned potential PET-MAD choosing the steps, 4 runs (2 to 5 atoms): 112 to 225 s each on 8 vCPUs (AMD EPYC, Intel Xeon).", "r²SCAN+rVV10 single point of a molecule in VASP, after a rough start in RPBE, 4 runs (2 to 5 atoms): 82 to 160 s each on 8 vCPUs (AMD EPYC).", "r²SCAN+rVV10 relaxation in VASP, with the learned potential PET-MAD choosing the steps, 15 runs (97 to 103 atoms): 210 to 1,728 s each on 32 vCPUs (AMD EPYC, Intel Xeon).", "relaxations with the learned potential PET-MAD and D3(BJ) (99 atoms): 523 s on 8 vCPUs (AMD EPYC).", "search for the step's paths with the learned potential PET-MAD and D3(BJ), 2 runs (103 atoms): 4,090 to 9,288 s each on 16 vCPUs (AMD EPYC).", "starts for a second search with the learned potential PET-MAD and D3(BJ), 2 runs (103 atoms): 252 to 417 s each on 8 vCPUs (AMD EPYC, Intel Xeon).", "searches for saddles and their ends with a learned potential, and not DFT, 2 runs (103 atoms): 154 to 296 s each on one shared H100.", "r²SCAN+rVV10 search for saddles and their ends in VASP, with the learned potential PET-MAD choosing the steps, 2 runs (103 atoms): 8,874 to 86,726 s each on 32 vCPUs (AMD EPYC).", "first guesses at the step's saddles with the learned potential PET-MAD and D3(BJ) (103 atoms): 407 s on 16 vCPUs (AMD EPYC).", "relaxations with a learned potential, and not DFT (98 atoms): 18 s on one shared H100.", "checks of the proposed structures with the learned potential PET-MAD and D3(BJ) (103 atoms): 53 s on 8 vCPUs (Intel Xeon).", "rev-vdW-DF2 single point of a molecule in VASP, after a rough start in RPBE, 2 runs (4 to 5 atoms): 32 to 90 s each on 8 vCPUs (AMD EPYC).", "RPBE single point of a molecule in VASP, after a rough start in RPBE, 2 runs (4 to 5 atoms): 15 to 54 s each on 8 vCPUs (AMD EPYC).", "HSE06-D3(BJ) single point of a molecule in VASP, after a rough start in RPBE, 2 runs (4 to 5 atoms): 27 to 32 s each on 8 vCPUs (AMD EPYC).", "rev-vdW-DF2 single point in VASP, after a rough start in RPBE, 6 runs (98 to 103 atoms): 114 to 620 s each on 16 vCPUs (AMD EPYC, Intel Xeon).", "RPBE single point in VASP, after a rough start in RPBE, 6 runs (98 to 103 atoms): 100 to 327 s each on 16 vCPUs (AMD EPYC, Intel Xeon).", "HSE06-D3(BJ) single point in VASP, after a rough start in RPBE, 6 runs (98 to 103 atoms): 198 to 1,187 s each on 32 vCPUs (AMD EPYC, Intel Xeon).", "r²SCAN+rVV10 force constants by finite differences in VASP, 7 runs (98 to 103 atoms): 1,544 to 4,081 s each on 32 vCPUs (AMD EPYC, Intel Xeon).", "r²SCAN+rVV10 force constants by finite differences in VASP, 2 runs (4 to 5 atoms): 644 to 661 s each on 8 vCPUs (AMD EPYC).", "single points on a second search's paths with the learned potential PET-MAD and D3(BJ) (103 atoms): 185 s on 4 vCPUs (Intel Xeon).", "search for open lines to the bond with the learned potential PET-MAD and D3(BJ) (103 atoms): 780 s on 16 vCPUs (Intel Xeon)."]}